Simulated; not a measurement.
{"formula": "Rb5GeP3", "space_group": "Pnma", "property": "band gap", "method": {"name": "HSE06, without phonons or spin–orbit coupling, but for the values that name the coupling", "program": "dft", "known_error": "In our tests on 150 semiconductors to which it gave 1 to 4 eV, HSE06 missed the measured gap by 0.3 eV on average, and was up to about 1 eV too narrow in ionic ones."}, "notes": ["HSE06's band edges were sought on its k-mesh, at points where the ground state's bands lie at or near their edges, and where its own levels pointed to a narrower gap. So a place that symmetry doesn't fix is usually taken from those bands, and is only rough.", "Coordinates of k are in the reciprocal axes of the conventional cell."], "caution": "The crystal's structure or ground state is in some doubt; see the notes after the results.", "structure": {"cell": {"a": 13.855, "b": 5.535, "c": 15.161}, "sites": [["Rb", "4c", 0.0539, 0.25, 0.1529], ["Rb", "4c", 0.0662, 0.25, 0.4458], ["Rb", "4c", 0.1164, 0.25, 0.6826], ["Rb", "4c", 0.2809, 0.25, 0.2869], ["Rb", "4c", 0.3554, 0.25, 0.5455], ["Ge", "4c", 0.2613, 0.25, 0.926], ["P", "4c", 0.1, 0.25, 0.9057], ["P", "4c", 0.3135, 0.25, 0.067], ["P", "4c", 0.3663, 0.25, 0.8105]], "relaxed_in": "r²SCAN+rVV10", "starting_structure": "a calculated one from the Materials Project"}, "values": {"band_gap_eV": 1.46, "gap_type": "indirect", "valence_top_at": "near k = (0.33, 0, 0)", "conduction_bottom_at": "zone-boundary point k = (0, 0.5, 0)", "least_direct_gap_eV": 1.63, "least_direct_gap_at": "Γ", "band_gap_with_spin_orbit_eV": 1.46}, "ground_state": {"method": "r²SCAN+rVV10", "program": "dft", "energy_above_hull_meV_per_atom": 0, "band_gap_eV": 0.98, "magnetic_order": "none"}, "notes_on_the_results": {"notes": ["Spin–orbit coupling doesn't change the gap in r²SCAN on this structure, and so is taken not to change HSE06's.", "The remaining notes are on the crystal's structure and ground state.", "The crystal's relaxation moved far from the starting structure."]}, "run_times": {"this_property": ["HSE06 single point with band energies (36 atoms, 4 k-points, bands at 8 k-points): 43 s on 32 vCPUs (AMD EPYC).", "r²SCAN single point (36 atoms, 8 k-points): 24 s on 4 vCPUs (AMD EPYC).", "r²SCAN single point (36 atoms, 40 k-points): 17 s on 16 vCPUs (AMD EPYC).", "r²SCAN single point with band energies, 2 runs (36 atoms, 8 k-points): 39 s (bands at 37 k-points) and 49 s (bands at 36 k-points) on 16 vCPUs.", "r²SCAN+SOC single point with band energies (36 atoms, 8 k-points, with a search for the band edges over many further k-points): 52 s on 16 vCPUs (AMD EPYC).", "Together these used 66 vCPU-minutes.", "Of these, the runs added for a study of the band edges with spin–orbit coupling (methods run: r²SCAN, r²SCAN+SOC) used 43 vCPU-minutes.", "A calculation may also rest on runs that weren't added for it."]}}